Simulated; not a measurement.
{"formula": "MgAl2SiN4", "space_group": "I-42m", "property": "point defect", "of": {"defect": "Al on Si's site"}, "method": {"name": "r²SCAN supercell at one k-point, searched from several starting structures in PBEsol, corrected for its size, and set against HSE06's band edges", "program": "VASP 6.6.1, with our DFT code for the band edges and the permittivity, and pydefect 0.10.1 for the correction", "known_error": "This sort of defect wasn't checked systematically, but donors' levels deeper than 0.1 eV were 0.4 eV from measured ones on average, and anion vacancies' 0.6 eV, and localised holes were up to 0.8 eV too deep; formation energies were 0.5 eV off for Schottky and Frenkel pairs, nearly all in halides, and a like calculation of neutral oxygen vacancies was 0.8 eV off."}, "notes": ["Charges from +1 to −1 were calculated, in a supercell of 80 atoms whose images lie 9.5 Å apart. There, at one mean-value k-point, away from Γ, VASP relaxed ten defect structures with PBEsol, and then, with r²SCAN, the best at each charge that the defect held. A relaxation stops, often at its first step in the second functional, once it is predicted to gain under 4 meV more in the first or 8 meV in the second, and that gain is counted. One that runs out of steps may have up to 50 meV left. The size correction (after Kumagai and Oba) uses a static permittivity of 7.8 to 8.6 by axis.", "Aligned by the mean electrostatic potential, HSE06's valence-band top lies 0.69 eV below r²SCAN's, and its conduction-band bottom 0.01 eV below r²SCAN's, whose gap is 3.80 eV with the supercell's settings. Unless it is said below, a deep level stays put while those edges move, so its depth changes by that edge's shift.", "Each charge's spin was chosen at a k-point that splits degenerate levels, and in PBEsol unless another came close there, so a higher one may be the true one. Only the nearest neighbours are listed, so longer bonds may be left out. HSE06 often makes so wide a gap too narrow, by a few tenths of an eV or, in the widest, by over 2 eV, so levels may lie further from one edge or both than is given, and one just inside the true gap may be missed. The edges' error also passes into the formation energies of charged states, and of those with a shallow or localised carrier.", "The remaining notes are on the crystal's structure and ground state.", "The gap in r²SCAN is typically 20 to 30% too narrow, by our tests."], "caution": "Some of these results are doubtful; see the notes after them.", "values": {"host_band_gap_eV": 4.48, "stable_charges": [0, -1], "further_charges_may_be_stable": true, "transition_levels": [{"charges": "0/-1", "above_valence_band_eV": 1.24, "below_conduction_band_eV": 3.24, "kind": "hole localised at the defect"}], "formation_energy_with_fermi_level_at_valence_band_top_eV": {"0": 2.0, "-1": 3.23}, "formation_energy_with_fermi_level_in_mid_gap_eV": 0.99, "growth_for_these_energies": {"favours_the_defect": "most", "chemical_potentials_from_elements_at_0_K_eV": {"Al": -2.23, "Si": -2.57}, "in_equilibrium_with": ["the phases into which the crystal would decompose, in its place", "N₂ gas at 1000 K and 1 bar", "solid AlN from the Materials Project", "solid MgSiN₂ from the Materials Project", "solid Mg₃N₂ from the Materials Project"]}, "opposite_growth": {"chemical_potentials_from_elements_at_0_K_eV": {"Al": -1.02, "Si": 0.0}, "in_equilibrium_with": ["the phases into which the crystal would decompose, in its place", "elemental Si", "solid AlN from the Materials Project", "solid Si₃N₄ from the Materials Project"], "adds_to_formation_energy_eV": 1.35}, "unpaired_electrons": {"0": 1, "-1": 0}, "capture_of_a_carrier": {"charge_before": 0, "captures": "electron", "zero_phonon_line_eV": 3.24, "relaxation_energy_eV": 0.72, "mean_phonon_energy_meV": 76, "huang_rhys_factor": 9.6, "classical_barrier_to_nonradiative_capture_eV": 2.2, "emission_peak_if_radiative_eV": 2.52, "emission_width_at_300_K_eV": 0.58}}, "structure": {"cell": {"a": 4.466, "c": 8.417}, "sites": [["Mg", "2a", 0, 0, 0], ["Al", "4d", 0, 0.5, 0.25], ["Si", "2b", 0, 0, 0.5], ["N", "8i", 0.2211, 0.2211, 0.3737]], "relaxed_in": "r²SCAN", "starting_structure": "a calculated one from the Alexandria database"}, "ground_state": {"method": "r²SCAN", "program": "our DFT code", "energy_above_hull_meV_per_atom": 43, "magnetic_order": "none"}, "notes_on_the_results": {"notes": ["At the level (0/−1) the hole is localised on a pair of N that were 2.95 Å apart. Its energy is taken from the orbital that it empties, in the distorted cell with that orbital filled, since r²SCAN would spread it out, and moves with the valence-band top from r²SCAN to HSE06.", "At a charge of −1, it has 4 N at 1.86 Å, where Si had 4 N at 1.75 Å. At a charge of +1, with two unpaired electrons and 66% of the atoms' spin on four N, it has 4 N at 1.85 Å, where Si had 4 N at 1.75 Å. At a charge of 0 the defect has the localised hole. It is shared by two N, which close from 2.95 to 2.74 Å and hold 39% of its orbital each.", "These energies put the crystal 43 meV per atom above its competing phases of other formulas, so it is taken as level with them, which narrows the chemical potentials' range or fixes them.", "At a charge of 0 the defect can capture an electron from the conduction-band bottom, which frees 3.24 eV. The atoms then move, by 1.1 amu^½ Å in mass-weighted distance, and give 0.72 eV to phonons, so the emission peaks at 2.52 eV. Of that relaxation, 0.21 eV is the correction for the cell's size, mostly for the ions' polarisation beyond it. The motion and its forces are only those within the cell. By the forces that set off that motion, the phonons' mean energy is 76 meV, and so the Huang–Rhys factor is 9.6. That makes the band 0.55 eV wide at half its height in the cold, and 0.58 eV at 300 K. The two states' parabolas cross 2.2 eV up, which is the classical barrier to capture without light. Any error in HSE06's gap passes into these energies. Stiff modes rule the phonons' mean energy, so the Huang–Rhys factor is a lower bound. In our tests in GaN, this method's emission peaks were 0.15 to 0.9 eV too low.", "At a charge of +1, but for the move of the valence-band top to HSE06's, holes are bound hardly more deeply than in the perfect crystal, if at all, and may lie on the host. So that charge isn't counted. By this method a hole also traps itself in the perfect crystal, by 0.37 eV, so no more than the rest of its depth binds it to the defect. Whether a charge more positive than 0 is stable isn't known, since that turns on an energy that this method can't give.", "These numbers aren't settled, and are only for information. With the Fermi level at the valence-band top, the formation energy came out at 1.58 eV at a charge of +1. Counted from the valence-band top, the runs put the level (+1/0) at 0.41 eV.", "N₂ is taken as no richer than at 1000 K and 1 bar, and all else is at 0 K. With the Fermi level less than 1.25 eV below the conduction-band bottom its energy is below zero, so it would form until it had pushed the Fermi level back."]}, "run_times": {"this_property": ["Our DFT code, r²SCAN single point (8 atoms, 5×5×5 k-mesh): 6 s on 4 vCPUs (AMD EPYC).", "Our DFT code, HSE06 single point with band energies (8 atoms, 75 k-points, bands at 4 k-points): 20 s on 16 vCPUs (AMD EPYC).", "Our DFT code, r²SCAN single point with band energies (8 atoms, 245 k-points, bands at 4 k-points): 7 s on 4 vCPUs (AMD EPYC).", "Our DFT code, r²SCAN DFPT Γ-point phonons, permittivity and Born charges with their ground state (8 atoms, 5×5×5 k-mesh, further k-points of its own for the field's response): 16 s on 4 vCPUs (Intel Xeon 6975P-C).", "pydefect, finite-size charge corrections, 14 runs: 2 to 4 s each on 4 vCPUs (AMD EPYC), summing to 34 s.", "Its runs, timed or not, include those on the perfect crystal, and any on an element, but not those behind its hull of competing phases."]}}